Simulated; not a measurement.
{"formula": "K2CaInSb2", "space_group": "Ibam", "property": "plasma frequency and Fermi velocity", "method": {"name": "r²SCAN+rVV10", "program": "The DFT code and BoltzTraP2 26.3.1", "known_error": "In our tests on 28 metals, its plasma frequencies missed the measured ones by 13% in the median and were mostly too high, most of all in the magnets Fe and FeSn, at 1.7 and 2.6 times the measured."}, "notes": ["BoltzTraP2 interpolated the bands from 258 irreducible k-points. The sums over the Fermi surface are at 300 K, without spin–orbit coupling. The plasma frequency is Drude's, unscreened. All electrons are taken to have one mean free path λ, which isn't calculated. Correlations that make electrons heavier are left out."], "structure": {"cell": {"a": 7.034, "b": 16.576, "c": 7.383}, "sites": [["K", "8j", 0.2338, 0.3222, 0], ["Ca", "4a", 0, 0, 0.25], ["In", "4b", 0.5, 0, 0.25], ["Sb", "8j", 0.2456, 0.607, 0]], "relaxed_in": "r²SCAN+rVV10", "starting_structure": "a calculated one from the Alexandria database"}, "values": {"plasma_frequency_eV": 2.04, "rms_fermi_velocity_1e5_m_per_s": 5.13, "resistivity_times_mean_free_path_1e-16_ohm_m2": 61.8, "lowest_plasma_frequency_eV": 0.62, "highest_plasma_frequency_eV": 2.94, "resistivity_times_mean_free_path_along_best_axis_1e-16_ohm_m2": 31.8, "resistivity_times_mean_free_path_along_worst_axis_1e-16_ohm_m2": 518}, "ground_state": {"method": "r²SCAN+rVV10", "program": "dft", "energy_above_hull_meV_per_atom": 66, "magnetic_order": "none"}, "notes_on_the_results": {"notes": ["The plasma frequency is 2.94 eV along c, 1.86 along a and 0.62 along b, with a root mean square of 2.04. On their own k-mesh, these sums have 0.22 states per eV and atom at the Fermi level.", "The resistivity times λ is 31.8 × 10⁻¹⁶ Ω m² along c, 65.9 along a and 518 along b, with a harmonic mean of 61.8."]}, "run_times": {"this_property": ["r²SCAN+rVV10 single point with band energies, 5 runs (12 atoms, 120 k-points): from 6 s (bands at 40 k-points) to 35 s (bands at 320 k-points) on 16 vCPUs, summing to 86 s.", "BoltzTraP2, band interpolation and Boltzmann transport, 3 runs (12 atoms, 3 bands): from 2 s (40 irreducible k-points) to 4 s (258 irreducible k-points) on 4 vCPUs (Intel Xeon), summing to 8 s.", "Together these used 23 vCPU-minutes."]}}